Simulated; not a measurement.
{"formula": "Ba3V2O7", "space_group": "I4/mmm", "property": "surface energy and band edges", "of": {"face": "(1 0 7)", "terminations": ["O, with half a plane of O at 0.67 Å, O at 1.05 Å, Ba at 1.25 Å and VO at 1.48 Å beneath it as cut", "O, with half a plane of O at 0.67 Å, O at 1.05 Å, Ba at 1.25 Å and VO at 1.48 Å beneath it as cut"]}, "method": {"name": "r²SCAN+U (U = 1 eV on V) on a slab", "program": "dft"}, "notes": ["Those differ slightly, which adds to the error of any difference between the runs, and can by itself fail a check.", "The cut isn't flat, but goes round some atoms.", "The cut breaks 25.5 Ba–O (2.69 to 2.85 Å) and 4.3 V–O (1.96 to 2.02 Å) bonds per nm², for the two new faces together.", "The slab's two sides end in the same planes, but their atoms may lie differently, so its energy and stress are their means, and any pair of numbers has one for each.", "In the slab, the orbitals that have a U started from the crystal's own filling. The free atoms were slightly shaken. The outer ions' other fillings weren't searched, and one may lie lower.", "The slab is bare and stoichiometric. A learned potential (PET-OMat) chose its cut and starting positions, from which r²SCAN+U relaxed it, with its middle held.", "The remaining notes are on the crystal's structure and ground state.", "r²SCAN+U can choose the wrong magnetic order, or give one to a crystal that really has none.", "A U can give moments to a compound with one d electron that really has none, as it does the metal SrVO₃, and VO₂, whose ions really pair."], "caution": "Some of these results are doubtful; see the notes after them.", "structure": {"cell": {"a": 4.03, "c": 20.74}, "sites": [["Ba", "2a", 0, 0, 0], ["Ba", "4e", 0, 0, 0.1796], ["V", "4e", 0, 0, 0.4054], ["O", "2b", 0, 0, 0.5], ["O", "4e", 0, 0, 0.3169], ["O", "8g", 0, 0.5, 0.0938]], "relaxed_in": "r²SCAN+U (U = 1 eV on V)", "starting_structure": "a calculated one from the Open Quantum Materials Database", "slab": {"atoms": 120, "thickness_A": 11.9, "surface_cell": {"a": 8.06, "b": 17.62, "gamma": 83.4}}}, "values": {"mean_surface_energy_J_per_m2": null, "ionisation_energy_eV": null, "electron_affinity_eV": null}, "ground_state": {"method": "r²SCAN+U", "program": "dft", "energy_above_hull_meV_per_atom": 52, "magnetic_order": "antiferromagnetic"}, "notes_on_the_results": {"notes": ["The slab, or the cell that it's set against, may not have kept the crystal's state of spins and orbitals. So its figures are unreliable, and none is given as a value.", "The remaining notes are on the crystal's structure and ground state.", "The lowest calculated mixture of competing phases rests on the fitted energy of V, with which that metal's compounds are usually off by 0.1 eV for each of its atoms, and seldom by over 0.3. Alloys and other metal-rich compounds of V are left out in r²SCAN+U, and one of them might lower the mixture."], "on_the_method": {"known_error": "None applies, since it gives no value."}}, "run_times": {"this_property": ["The learned potential PET-OMat, first guess at the structure, which DFT may not use (24 atoms): 13 s on 4 vCPUs (Intel Xeon).", "The learned potential PET-OMat, screening and relaxations of candidate slabs, 5 runs: from 8 s (at most 96 atoms) to 6.3 min (at most 200 atoms, 4 faces) on 16 vCPUs, summing to 17 min.", "r²SCAN+U relaxation in a fixed cell, 10 runs (spin-polarised): from 53 s (24 atoms, 16 k-points, cell with vacuum, 6 steps) to 38 min (120 atoms, 6 k-points, cell with vacuum, 22 steps) on 16 vCPUs (AMD EPYC), summing to 1.8 h.", "r²SCAN+U relaxation in a fixed cell (144 atoms, 8 k-points, spin-polarised, cell with vacuum, 12 steps): 25 min on 32 vCPUs (AMD EPYC).", "r²SCAN+U single point, 14 runs (spin-polarised): from 12 s (24 atoms, 100 k-points) to 12 min (120 atoms, 8 k-points, cell with vacuum) on 16 vCPUs (AMD EPYC), summing to 44 min.", "r²SCAN+U single point with band energies, 4 runs (spin-polarised): from 12 s (24 atoms, 75 k-points, bands at 1 k-point) to 18 min (144 atoms, 10 k-points, bands at 14 k-points, cell with vacuum) on 16 vCPUs (AMD EPYC), summing to 27 min.", "r²SCAN+U single point with band energies (24 atoms, 20 k-points, bands at 1 k-point, spin-polarised): 19 s on 4 vCPUs (AMD EPYC).", "HSE06 single point with band energies (24 atoms, 20 k-points, bands at 1 k-point, spin-polarised): 29 s on 16 vCPUs (AMD EPYC).", "HSE06 single point, with its SCF unconverged, 2 runs (24 atoms, 9 k-points, spin-polarised, cell with vacuum): 1.7 to 2.5 min each on 16 vCPUs (AMD EPYC).", "HSE06 single point (48 atoms, 6 k-points, spin-polarised, cell with vacuum): 2.3 h on 16 vCPUs (AMD EPYC).", "r²SCAN+U relaxation in a fixed cell (96 atoms, 8 k-points, spin-polarised, cell with vacuum, 21 steps): 2.9 h on 32 vCPUs (AMD EPYC).", "Together these used 196 vCPU-hours.", "These runs were for 5 cuts of its faces together."]}}